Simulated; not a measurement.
{"formula": "VNi7Sb2As2", "space_group": "I4/mmm", "property": "orbital make-up of the electronic states", "method": {"name": "r²SCAN, with Löwdin's projections of the states", "program": "our DFT code", "known_error": "In our tests on 61 crystals, our DFT code and VASP agreed within 0.05 eV on a centre and 1 point on a share nine times in ten, but another choice of orbitals often changes a share by 10 to 60% of itself, and typically moves a centre by 0.1 eV, or by 0.3 for an early metal's d and 0.7 for a metal's p."}, "notes": ["Our DFT code projects the states on free atoms' orbitals, made orthogonal by Löwdin's method, and our own script averages over energy, so counts and shares are approximate.", "A shell's centre is the mean energy of the middle 80% of its filled states, over all its element's atoms, and its marks are the means around their 10% and 90% points. Its count includes its share of the bonds, so a formally empty shell has one too.", "Energies are from the Fermi level, and states are counted down to −12 eV, or −17 for V 3d, Sb 5s, Sb 5p, As 4s and As 4p. A shell may have gaps between its marks, so its centre is a mean and needn't be a level. Weight in a distant band can pull a mark far out, and the centre too.", "Densities of states are of both spins, and are converged to about 5%, except beside narrow peaks and in dips. Those at the Fermi level are averaged over about 0.1 eV, so beside a steep edge they take in its tail.", "The rest of the states lies in shells that aren't named, such as most elements' outer s, or in no orbital, as between the atoms. Most metals' empty p shells aren't projected on, so their neighbours' counts and shares take in part of that weight.", "These states are calculated without spin–orbit coupling, which would split Sb 5p.", "The remaining notes are on the crystal's structure and ground state.", "r²SCAN can give a metal moments that are too large, or that the real one lacks, and can choose the wrong order."], "caution": "The crystal's structure or ground state is in some doubt; see the notes after the results.", "structure": {"cell": {"a": 3.586, "c": 28.17}, "sites": [["V", "2a", 0, 0, 0], ["Ni", "2b", 0, 0, 0.5], ["Ni", "4e", 0, 0, 0.3044], ["Ni", "8g", 0, 0.5, 0.0611], ["Sb", "4e", 0, 0, 0.2122], ["As", "4e", 0, 0, 0.3861]], "relaxed_in": "r²SCAN", "starting_structure": "a calculated one from the Alexandria database"}, "values": {"filled_shells": {"V 3d": {"electrons_per_atom": 3.9, "centre_eV": -2.88, "lower_mark_eV": -4.8, "upper_mark_eV": -0.7}, "Ni 3d": {"electrons_per_atom": 8.8, "centre_eV": -2.53, "lower_mark_eV": -4.3, "upper_mark_eV": -1.3}, "Sb 5s": {"electrons_per_atom": 1.8, "centre_eV": -9.65, "lower_mark_eV": -12.1, "upper_mark_eV": -4.0}, "Sb 5p": {"electrons_per_atom": 3.3, "centre_eV": -3.85, "lower_mark_eV": -7.6, "upper_mark_eV": -1.1}, "As 4s": {"electrons_per_atom": 1.7, "centre_eV": -11.64, "lower_mark_eV": -12.7, "upper_mark_eV": -5.8}, "As 4p": {"electrons_per_atom": 3.7, "centre_eV": -3.99, "lower_mark_eV": -6.2, "upper_mark_eV": -1.1}}, "states_at_the_fermi_level_per_eV_per_atom": 0.58, "mean_states_per_eV_per_atom_in_ranges_from_the_fermi_level": {"−1.5 to 0 eV": 0.7, "−0.3 to 0 eV": 0.46, "0 to 0.3 eV": 0.8, "0 to 1.5 eV": 0.75}, "shares_at_the_fermi_level_percent": {"Ni 3d": 49, "V 3d": 16, "As 4p": 15, "Sb 5p": 10, "Sb 5s": 2, "As 4s": 1, "the rest": 8}, "states_at_the_fermi_level_per_eV_per_atom_of_its_element": {"V 3d": 1.1, "Ni 3d": 0.48, "Sb 5s": 0.08, "Sb 5p": 0.34, "As 4s": 0.021, "As 4p": 0.51}}, "ground_state": {"method": "r²SCAN", "program": "our DFT code", "energy_above_hull_meV_per_atom": 90, "magnetic_order": "ferromagnetic", "kind_of_order_is_decided_in_this_method": false}, "notes_on_the_results": {"notes": ["Within 1.5 eV of the Fermi level the density of states, per eV and atom and averaged over about 0.1 eV, is highest (1.73) at −1.45 eV. Within 1.5 eV of the Fermi level it is lowest (0.35) at −0.45 eV.", "The remaining notes are on the crystal's structure and ground state.", "The magnetic order is undecided, since the lowest states are too close to rank with confidence."]}, "run_times": {"this_property": ["Our DFT code, r²SCAN single point with density of states, 2 runs (12 atoms, 18×18×18 k-mesh for the density of states, spin-polarised): 5.8 min (10×10×10 k-mesh) and 6.9 min (15×15×15 k-mesh) on 16 vCPUs (Intel Xeon)."]}}